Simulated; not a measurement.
{"material": "amorphous Si₀.₉Sc₀.₁O₁.₉₅ on GaN", "family": "amorphous insulators on GaN and silicon carbide", "design": {"channel": "GaN", "host": "Si", "guest": "Sc", "share": 0.1, "nitrogen": 0}, "what": "one periodic stack of amorphous Si₀.₉Sc₀.₁O₁.₉₅ and GaN(0001), with two interfaces", "formula": "Ga120Sc4H18N120O89Si37", "method": "Quenched from the melt with the learned potential PET-MAD, and partly relaxed in r²SCAN with the channel's inner planes held. The barriers use this stack's line-up, HSE06 edges for the channel, and dielectric-dependent PBE0 edges for the vibrating glass. The channel is two mirrored halves, whose backs are capped with hydrogen and face each other across a gap.", "check_against_measurements": {"summary": "Barriers for holes were compared with 18 photoemission values from three groups, mostly of simple oxides on GaN. A change of insulator within one group's values was 0.63 eV off, against 1.03 eV for predicting no change, but among the metal oxides alone it was hardly better than predicting no change. Barriers for electrons failed the same check (1.6 eV off, no better than no change), and oxynitrides, the interface's own dipole and the other properties are unchecked.", "properties": {"barrier for holes": {"bar": "missed, with an error in a change of 0.63 eV, where 0.5 was allowed and predicting no change gives 1.03", "least_change_taken_as_resolved": "0.65 eV"}}, "failed": {"barrier for electrons": "an error in a change of 1.63 eV, against a bar of 0.50 and 1.60 for predicting no change"}}, "known_limit": "Against 12 measured cases on GaN and SiC, ten of this method's conduction edges were within about 0.8 eV, as often high as low. MgO's was about 3 eV too low, and that of an oxide of Al and Ti 1.5 eV too high. So a change in the barrier for electrons between insulators was no better than predicting none.", "caveats": ["By our own rule, a cell is partly crystallised if its cations' strongest Bragg peak is over half a perfect crystal's. Glassy ones have 0.15 to 0.4 of it, and some lie between.", "The hybrid's gaps of these glasses can miss those of real films by about 2 eV either way. Silica's is 9.9 eV against a measured 8.9 (Afanas'ev and Stesmans, 2000), and MgO's barriers on GaN are 2.3 eV for holes and 0.1 for electrons, against a measured 1.2 and 2.8 (Supardan and colleagues, 2019)."], "against_photoemission": "This very pair wasn't compared. In the check's SiO₂ on GaN, the barrier for holes is within 0.1 eV of the median of 2 series of measurements (whose values span 1.2 eV). This design may miss by another amount.", "quench_ps": 13.8, "partly_crystallised": false, "strongest_bragg_peak_of_the_cations": 0.172, "barriers_ev": {"electrons": 4.348, "holes": 1.625}, "r2scan_gap_at_one_k_point_ev": 1.003, "largest_force_left_ev_angstrom": 0.044, "structure_from_learned_potential": {"lattice_angstrom": [[9.567, 5.524, 0.0], [-9.567, 5.524, 0.0], [0.0, 0.0, 47.968]], "sites_fractional": [["Ga", 0.9979, 0.4977, 0.5783], ["Ga", 0.1659, 0.8331, 0.5865], ["Ga", 0.9989, 0.0007, 0.5871], ["Ga", 0.1655, 0.329, 0.5847], ["Ga", 0.3328, 0.6646, 0.5818], ["Ga", 0.3269, 0.161, 0.5845], ["Ga", 0.4967, 0.4979, 0.5839], ["Ga", 0.6604, 0.8291, 0.5833], ["Ga", 0.4984, 0.9961, 0.5835], ["Ga", 0.6644, 0.325, 0.5826], ["Ga", 0.8271, 0.6607, 0.5864], ["Ga", 0.8257, 0.1611, 0.5854], ["N", 0.1646, 0.6657, 0.5713], ["N", 0.3299, 0.9962, 0.5714], ["N", 0.161, 0.1615, 0.5703], ["N", 0.3307, 0.4943, 0.5705], ["N", 0.4981, 0.8297, 0.5693], ["N", 0.4974, 0.331, 0.5725], ["N", 0.6639, 0.6629, 0.5714], ["N", 0.831, 0.9941, 0.572], ["N", 0.6638, 0.1595, 0.5693], ["N", 0.8312, 0.4982, 0.571], ["N", 0.995, 0.8298, 0.5739], ["N", 0.9967, 0.3295, 0.5722], ["Ga", 0.1677, 0.6685, 0.53], ["Ga", 0.3329, 0.9995, 0.5309], ["Ga", 0.1654, 0.1652, 0.5306], ["Ga", 0.3331, 0.4986, 0.5302], ["Ga", 0.5007, 0.8338, 0.5297], ["Ga", 0.4989, 0.3327, 0.5309], ["Ga", 0.6666, 0.6665, 0.5307], ["Ga", 0.8338, 0.9991, 0.5312], ["Ga", 0.6664, 0.1649, 0.5299], ["Ga", 0.832, 0.5004, 0.5299], ["Ga", 0.9993, 0.8337, 0.5321], ["Ga", 0.9996, 0.3309, 0.5304], ["N", 0.0, 0.5, 0.5174], ["N", 0.1667, 0.8333, 0.5174], ["N", 0.0, 0.0, 0.5174], ["N", 0.1667, 0.3333, 0.5174], ["N", 0.3333, 0.6667, 0.5174], ["N", 0.3333, 0.1667, 0.5174], ["N", 0.5, 0.5, 0.5174], ["N", 0.6667, 0.8333, 0.5174], ["N", 0.5, 0.0, 0.5174], ["N", 0.6667, 0.3333, 0.5174], ["N", 0.8333, 0.6667, 0.5174], ["N", 0.8333, 0.1667, 0.5174], ["Ga", 0.0, 0.5, 0.4766], ["Ga", 0.1667, 0.8333, 0.4766], ["Ga", 0.0, 0.0, 0.4766], ["Ga", 0.1667, 0.3333, 0.4766], ["Ga", 0.3333, 0.6667, 0.4766], ["Ga", 0.3333, 0.1667, 0.4766], ["Ga", 0.5, 0.5, 0.4766], ["Ga", 0.6667, 0.8333, 0.4766], ["Ga", 0.5, 0.0, 0.4766], ["Ga", 0.6667, 0.3333, 0.4766], ["Ga", 0.8333, 0.6667, 0.4766], ["Ga", 0.8333, 0.1667, 0.4766], ["N", 0.1667, 0.6667, 0.4633], ["N", 0.3333, 1.0, 0.4633], ["N", 0.1667, 0.1667, 0.4633], ["N", 0.3333, 0.5, 0.4633], ["N", 0.5, 0.8333, 0.4633], ["N", 0.5, 0.3333, 0.4633], ["N", 0.6667, 0.6667, 0.4633], ["N", 0.8333, 1.0, 0.4633], ["N", 0.6667, 0.1667, 0.4633], ["N", 0.8333, 0.5, 0.4633], ["N", 0.0, 0.8333, 0.4633], ["N", 1.0, 0.3333, 0.4633], ["Ga", 0.1667, 0.6667, 0.4225], ["Ga", 0.3333, 1.0, 0.4225], ["Ga", 0.1667, 0.1667, 0.4225], ["Ga", 0.3333, 0.5, 0.4225], ["Ga", 0.5, 0.8333, 0.4225], ["Ga", 0.5, 0.3333, 0.4225], ["Ga", 0.6667, 0.6667, 0.4225], ["Ga", 0.8333, 1.0, 0.4225], ["Ga", 0.6667, 0.1667, 0.4225], ["Ga", 0.8333, 0.5, 0.4225], ["Ga", 0.0, 0.8333, 0.4225], ["Ga", 1.0, 0.3333, 0.4225], ["N", 0.0, 0.5, 0.4091], ["N", 0.1667, 0.8333, 0.4091], ["N", 0.0, 0.0, 0.4091], ["N", 0.1667, 0.3333, 0.4091], ["N", 0.3333, 0.6667, 0.4091], ["N", 0.3333, 0.1667, 0.4091], ["N", 0.5, 0.5, 0.4091], ["N", 0.6667, 0.8333, 0.4091], ["N", 0.5, 0.0, 0.4091], ["N", 0.6667, 0.3333, 0.4091], ["N", 0.8333, 0.6667, 0.4091], ["N", 0.8333, 0.1667, 0.4091], ["Ga", 0.0, 0.5, 0.3683], ["Ga", 0.1667, 0.8333, 0.3683], ["Ga", 0.0, 0.0, 0.3683], ["Ga", 0.1667, 0.3333, 0.3683], ["Ga", 0.3333, 0.6667, 0.3683], ["Ga", 0.3333, 0.1667, 0.3683], ["Ga", 0.5, 0.5, 0.3683], ["Ga", 0.6667, 0.8333, 0.3683], ["Ga", 0.5, 0.0, 0.3683], ["Ga", 0.6667, 0.3333, 0.3683], ["Ga", 0.8333, 0.6667, 0.3683], ["Ga", 0.8333, 0.1667, 0.3683], ["N", 0.1667, 0.6667, 0.355], ["N", 0.3333, 1.0, 0.355], ["N", 0.1667, 0.1667, 0.355], ["N", 0.3333, 0.5, 0.355], ["N", 0.5, 0.8333, 0.355], ["N", 0.5, 0.3333, 0.355], ["N", 0.6667, 0.6667, 0.355], ["N", 0.8333, 1.0, 0.355], ["N", 0.6667, 0.1667, 0.355], ["N", 0.8333, 0.5, 0.355], ["N", 0.0, 0.8333, 0.355], ["N", 1.0, 0.3333, 0.355], ["H", 0.3333, 1.0, 0.3337], ["H", 0.1667, 0.1667, 0.3337], ["H", 0.3333, 0.5, 0.3337], ["H", 0.5, 0.8333, 0.3337], ["H", 0.6667, 0.6667, 0.3337], ["H", 0.6667, 0.1667, 0.3337], ["H", 0.8333, 0.5, 0.3337], ["H", 0.0, 0.8333, 0.3337], ["H", 1.0, 0.3333, 0.3337], ["Ga", 0.0086, 0.5067, 0.9967], ["Ga", 0.1717, 0.8357, 0.0008], ["Ga", 0.0076, 0.004, 0.9975], ["Ga", 0.1732, 0.3389, 0.0002], ["Ga", 0.3434, 0.6662, 0.0019], ["Ga", 0.3335, 0.1655, 0.999], ["Ga", 0.5011, 0.4957, 0.0007], ["Ga", 0.674, 0.8381, 0.9979], ["Ga", 0.4951, 0.9928, 0.9997], ["Ga", 0.662, 0.334, 0.9969], ["Ga", 0.8391, 0.6692, 0.0056], ["Ga", 0.8347, 0.1674, 0.0044], ["N", 0.1746, 0.6668, 0.0132], ["N", 0.3353, 0.0005, 0.0143], ["N", 0.1685, 0.1705, 0.0132], ["N", 0.3391, 0.5014, 0.0156], ["N", 0.5094, 0.8343, 0.014], ["N", 0.5, 0.3299, 0.0138], ["N", 0.6701, 0.6685, 0.0122], ["N", 0.8405, 0.0036, 0.0128], ["N", 0.6653, 0.1664, 0.011], ["N", 0.8355, 0.4983, 0.0116], ["N", 0.0022, 0.8373, 0.0142], ["N", 0.0005, 0.3367, 0.012], ["Ga", 0.1678, 0.6666, 0.0538], ["Ga", 0.3335, 0.0005, 0.0542], ["Ga", 0.1673, 0.1672, 0.0535], ["Ga", 0.3341, 0.5002, 0.055], ["Ga", 0.5014, 0.8335, 0.0542], ["Ga", 0.4993, 0.3322, 0.0539], ["Ga", 0.6655, 0.667, 0.0541], ["Ga", 0.8347, 0.9992, 0.054], ["Ga", 0.6649, 0.1666, 0.0536], ["Ga", 0.8335, 0.4979, 0.0537], ["Ga", 0.0016, 0.8356, 0.0547], ["Ga", 0.0017, 0.3353, 0.0539], ["N", 0.0, 0.5, 0.0675], ["N", 0.1667, 0.8333, 0.0675], ["N", 0.0, 0.0, 0.0675], ["N", 0.1667, 0.3333, 0.0675], ["N", 0.3333, 0.6667, 0.0675], ["N", 0.3333, 0.1667, 0.0675], ["N", 0.5, 0.5, 0.0675], ["N", 0.6667, 0.8333, 0.0675], ["N", 0.5, 0.0, 0.0675], ["N", 0.6667, 0.3333, 0.0675], ["N", 0.8333, 0.6667, 0.0675], ["N", 0.8333, 0.1667, 0.0675], ["Ga", 0.0, 0.5, 0.1083], ["Ga", 0.1667, 0.8333, 0.1083], ["Ga", 0.0, 0.0, 0.1083], ["Ga", 0.1667, 0.3333, 0.1083], ["Ga", 0.3333, 0.6667, 0.1083], ["Ga", 0.3333, 0.1667, 0.1083], ["Ga", 0.5, 0.5, 0.1083], ["Ga", 0.6667, 0.8333, 0.1083], ["Ga", 0.5, 0.0, 0.1083], ["Ga", 0.6667, 0.3333, 0.1083], ["Ga", 0.8333, 0.6667, 0.1083], ["Ga", 0.8333, 0.1667, 0.1083], ["N", 0.1667, 0.6667, 0.1216], ["N", 0.3333, 1.0, 0.1216], ["N", 0.1667, 0.1667, 0.1216], ["N", 0.3333, 0.5, 0.1216], ["N", 0.5, 0.8333, 0.1216], ["N", 0.5, 0.3333, 0.1216], ["N", 0.6667, 0.6667, 0.1216], ["N", 0.8333, 1.0, 0.1216], ["N", 0.6667, 0.1667, 0.1216], ["N", 0.8333, 0.5, 0.1216], ["N", 0.0, 0.8333, 0.1216], ["N", 1.0, 0.3333, 0.1216], ["Ga", 0.1667, 0.6667, 0.1624], ["Ga", 0.3333, 1.0, 0.1624], ["Ga", 0.1667, 0.1667, 0.1624], ["Ga", 0.3333, 0.5, 0.1624], ["Ga", 0.5, 0.8333, 0.1624], ["Ga", 0.5, 0.3333, 0.1624], ["Ga", 0.6667, 0.6667, 0.1624], ["Ga", 0.8333, 1.0, 0.1624], ["Ga", 0.6667, 0.1667, 0.1624], ["Ga", 0.8333, 0.5, 0.1624], ["Ga", 0.0, 0.8333, 0.1624], ["Ga", 1.0, 0.3333, 0.1624], ["N", 0.0, 0.5, 0.1758], ["N", 0.1667, 0.8333, 0.1758], ["N", 0.0, 0.0, 0.1758], ["N", 0.1667, 0.3333, 0.1758], ["N", 0.3333, 0.6667, 0.1758], ["N", 0.3333, 0.1667, 0.1758], ["N", 0.5, 0.5, 0.1758], ["N", 0.6667, 0.8333, 0.1758], ["N", 0.5, 0.0, 0.1758], ["N", 0.6667, 0.3333, 0.1758], ["N", 0.8333, 0.6667, 0.1758], ["N", 0.8333, 0.1667, 0.1758], ["Ga", 0.0, 0.5, 0.2166], ["Ga", 0.1667, 0.8333, 0.2166], ["Ga", 0.0, 0.0, 0.2166], ["Ga", 0.1667, 0.3333, 0.2166], ["Ga", 0.3333, 0.6667, 0.2166], ["Ga", 0.3333, 0.1667, 0.2166], ["Ga", 0.5, 0.5, 0.2166], ["Ga", 0.6667, 0.8333, 0.2166], ["Ga", 0.5, 0.0, 0.2166], ["Ga", 0.6667, 0.3333, 0.2166], ["Ga", 0.8333, 0.6667, 0.2166], ["Ga", 0.8333, 0.1667, 0.2166], ["N", 0.1667, 0.6667, 0.2299], ["N", 0.3333, 1.0, 0.2299], ["N", 0.1667, 0.1667, 0.2299], ["N", 0.3333, 0.5, 0.2299], ["N", 0.5, 0.8333, 0.2299], ["N", 0.5, 0.3333, 0.2299], ["N", 0.6667, 0.6667, 0.2299], ["N", 0.8333, 1.0, 0.2299], ["N", 0.6667, 0.1667, 0.2299], ["N", 0.8333, 0.5, 0.2299], ["N", 0.0, 0.8333, 0.2299], ["N", 1.0, 0.3333, 0.2299], ["H", 0.3333, 1.0, 0.2512], ["H", 0.1667, 0.1667, 0.2512], ["H", 0.3333, 0.5, 0.2512], ["H", 0.5, 0.8333, 0.2512], ["H", 0.6667, 0.6667, 0.2512], ["H", 0.6667, 0.1667, 0.2512], ["H", 0.8333, 0.5, 0.2512], ["H", 0.0, 0.8333, 0.2512], ["H", 1.0, 0.3333, 0.2512], ["O", 0.0334, 0.4755, 0.7639], ["O", 0.2104, 0.5428, 0.6995], ["Sc", 0.492, 0.0368, 0.8104], ["Si", 0.2457, 0.4986, 0.8331], ["Si", 0.2679, 0.2706, 0.6973], ["O", 0.5071, 0.126, 0.6591], ["Si", 0.6338, 0.2731, 0.6488], ["O", 0.6087, 0.7198, 0.8192], ["O", 0.0634, 0.9084, 0.792], ["O", 0.911, 0.5822, 0.8691], ["O", 0.88, 0.3705, 0.9047], ["O", 0.7561, 0.4767, 0.7059], ["Sc", 0.0476, 0.3313, 0.737], ["Si", 0.3159, 0.3148, 0.9067], ["O", 0.8134, 0.7246, 0.7727], ["O", 0.1213, 0.8045, 0.9651], ["O", 0.4614, 0.7155, 0.7174], ["O", 0.7774, 0.1277, 0.883], ["Si", 0.0864, 0.5783, 0.6962], ["O", 0.1804, 0.1359, 0.8252], ["Si", 0.1051, 0.684, 0.944], ["O", 0.1176, 0.8727, 0.6763], ["O", 0.5997, 0.766, 0.7626], ["O", 0.3939, 0.8722, 0.8345], ["Si", 0.4178, 0.8053, 0.9437], ["O", 0.3079, 0.1251, 0.9626], ["Si", 0.4902, 0.9737, 0.6528], ["O", 0.4867, 0.9557, 0.6196], ["O", 0.7813, 0.6109, 0.6233], ["O", 0.7745, 0.113, 0.9369], ["Si", 0.7407, 0.6144, 0.7045], ["O", 0.6887, 0.2915, 0.6178], ["Si", 0.3499, 0.4965, 0.9506], ["Si", 0.5998, 0.3325, 0.9277], ["O", 0.185, 0.202, 0.9248], ["O", 0.1162, 0.9511, 0.7291], ["O", 0.6134, 0.4805, 0.8329], ["O", 0.0138, 0.0349, 0.6268], ["Si", 0.4859, 0.793, 0.7475], ["O", 0.8179, 0.1286, 0.6221], ["O", 0.5813, 0.3849, 0.6534], ["Si", 0.9014, 0.8222, 0.7994], ["O", 0.0314, 0.8473, 0.872], ["O", 0.4467, 0.9286, 0.9646], ["O", 0.0292, 0.0072, 0.9602], ["O", 0.4485, 0.6553, 0.6669], ["Si", 0.1941, 0.1152, 0.7369], ["Si", 0.3755, 0.5899, 0.6964], ["O", 0.63, 0.3394, 0.9606], ["O", 0.1825, 0.9743, 0.9175], ["O", 0.6975, 0.3513, 0.8675], ["O", 0.366, 0.4376, 0.6975], ["O", 0.273, 0.2799, 0.874], ["O", 0.635, 0.8036, 0.6235], ["O", 0.6666, 0.2007, 0.7741], ["O", 0.0922, 0.6992, 0.7163], ["O", 0.5433, 0.2114, 0.8274], ["Si", 0.1271, 0.8418, 0.8973], ["O", 0.7204, 0.8697, 0.9614], ["O", 0.2504, 0.8273, 0.8817], ["O", 0.4749, 0.4798, 0.9635], ["O", 0.9577, 0.4201, 0.7057], ["Si", 0.9822, 0.7191, 0.8497], ["O", 0.262, 0.6141, 0.8555], ["O", 0.2914, 0.1468, 0.6215], ["O", 0.1263, 0.2052, 0.719], ["O", 0.9978, 0.101, 0.8668], ["Si", 0.7165, 0.9428, 0.9326], ["Si", 0.764, 0.2056, 0.9104], ["O", 0.2014, 0.5442, 0.8043], ["O", 0.5504, 0.5256, 0.7827], ["O", 0.8618, 0.1806, 0.7517], ["Si", 0.4815, 0.671, 0.6346], ["O", 0.738, 0.9158, 0.854], ["O", 0.802, 0.4116, 0.8159], ["O", 0.3476, 0.6511, 0.6189], ["O", 0.1247, 0.3377, 0.8396], ["O", 0.5668, 0.9638, 0.7437], ["O", 0.0217, 0.5338, 0.9593], ["O", 0.89, 0.7554, 0.7068], ["O", 0.7231, 0.4798, 0.9139], ["O", 0.1166, 0.7254, 0.835], ["O", 0.3311, 0.0425, 0.7928], ["O", 0.3817, 0.4853, 0.8265], ["O", 0.1764, 0.3119, 0.622], ["Si", 0.6926, 0.1272, 0.7476], ["O", 0.5164, 0.5421, 0.6258], ["Si", 0.1442, 0.2083, 0.8516], ["O", 0.1451, 0.8055, 0.6235], ["O", 0.4001, 0.6644, 0.9624], ["Si", 0.2006, 0.0613, 0.7972], ["Si", 0.057, 0.8226, 0.7077], ["O", 0.4541, 0.308, 0.9146], ["Si", 0.8121, 0.4573, 0.8896], ["O", 0.8806, 0.7249, 0.8263], ["Sc", 0.8577, 0.3278, 0.7894], ["Si", 0.5409, 0.553, 0.8164], ["Si", 0.6522, 0.653, 0.7625], ["Si", 0.175, 0.7945, 0.6554], ["O", 0.3294, 0.716, 0.762], ["O", 0.032, 0.701, 0.9162], ["O", 0.6198, 0.9643, 0.6661], ["O", 0.337, 0.8533, 0.6642], ["Si", 0.7011, 0.8907, 0.8212], ["O", 0.6428, 0.6038, 0.73], ["O", 0.2338, 0.4449, 0.7535], ["O", 0.7691, 0.3137, 0.6682], ["O", 0.5494, 0.8574, 0.9228], ["O", 0.6842, 0.6299, 0.6735], ["O", 0.2612, 0.7262, 0.9319], ["Si", 0.7853, 0.3501, 0.7007], ["Sc", 0.7803, 0.985, 0.6455], ["Si", 0.6515, 0.545, 0.6442], ["O", 0.1988, 0.4009, 0.9646], ["O", 0.3424, 0.47, 0.9171], ["Si", 0.207, 0.5542, 0.7712], ["O", 0.2014, 0.2017, 0.6678], ["O", 0.6179, 0.2027, 0.9159], ["Si", 0.2626, 0.764, 0.8517], ["O", 0.6455, 0.9835, 0.8071], ["O", 0.8485, 0.9317, 0.8051], ["O", 0.1948, 0.1494, 0.7689], ["O", 0.0841, 0.6265, 0.6645], ["O", 0.3333, 0.1941, 0.7163], ["Si", 0.6617, 0.3629, 0.8355], ["Si", 0.1713, 0.173, 0.6345], ["Si", 0.1731, 0.0704, 0.9424], ["O", 0.6968, 0.2126, 0.7189], ["O", 0.8101, 0.936, 0.907], ["Si", 0.8362, 0.0209, 0.8776]]}, "structure_after_r2scan": {"lattice_angstrom": [[9.567, 5.524, 0.0], [-9.567, 5.524, 0.0], [0.0, 0.0, 47.968]], "sites_fractional": [["Ga", 0.9977, 0.4993, 0.579], ["Ga", 0.165, 0.8352, 0.5869], ["Ga", 0.9994, 0.0035, 0.5876], ["Ga", 0.166, 0.3317, 0.5849], ["Ga", 0.3326, 0.6672, 0.5823], ["Ga", 0.3269, 0.1635, 0.5852], ["Ga", 0.497, 0.5008, 0.5846], ["Ga", 0.6613, 0.8322, 0.5838], ["Ga", 0.4979, 0.9988, 0.5843], ["Ga", 0.6636, 0.3267, 0.5834], ["Ga", 0.827, 0.6628, 0.5872], ["Ga", 0.8261, 0.1633, 0.5857], ["N", 0.1644, 0.6679, 0.5716], ["N", 0.3294, 0.9986, 0.5717], ["N", 0.1614, 0.1639, 0.5705], ["N", 0.3316, 0.4973, 0.5708], ["N", 0.4986, 0.8331, 0.5698], ["N", 0.4973, 0.3338, 0.5727], ["N", 0.6639, 0.6654, 0.5718], ["N", 0.8314, 0.9967, 0.5723], ["N", 0.6637, 0.1621, 0.5698], ["N", 0.8306, 0.4998, 0.5716], ["N", 0.9942, 0.8317, 0.574], ["N", 0.997, 0.3315, 0.5722], ["Ga", 0.1677, 0.6688, 0.5302], ["Ga", 0.3329, 1.0, 0.5312], ["Ga", 0.1655, 0.1654, 0.5308], ["Ga", 0.3333, 0.499, 0.5305], ["Ga", 0.5008, 0.8344, 0.5301], ["Ga", 0.4987, 0.3331, 0.5312], ["Ga", 0.6666, 0.6668, 0.531], ["Ga", 0.8339, 0.9994, 0.5314], ["Ga", 0.6662, 0.1651, 0.5302], ["Ga", 0.8317, 0.5006, 0.5303], ["Ga", 0.999, 0.8339, 0.5323], ["Ga", 0.9996, 0.3312, 0.5306], ["N", 0.0, 0.5, 0.5174], ["N", 0.1667, 0.8333, 0.5174], ["N", 0.0, 0.0, 0.5174], ["N", 0.1667, 0.3333, 0.5174], ["N", 0.3333, 0.6667, 0.5174], ["N", 0.3333, 0.1667, 0.5174], ["N", 0.5, 0.5, 0.5174], ["N", 0.6667, 0.8333, 0.5174], ["N", 0.5, 0.0, 0.5174], ["N", 0.6667, 0.3333, 0.5174], ["N", 0.8333, 0.6667, 0.5174], ["N", 0.8333, 0.1667, 0.5174], ["Ga", 0.0, 0.5, 0.4766], ["Ga", 0.1667, 0.8333, 0.4766], ["Ga", 0.0, 0.0, 0.4766], ["Ga", 0.1667, 0.3333, 0.4766], ["Ga", 0.3333, 0.6667, 0.4766], ["Ga", 0.3333, 0.1667, 0.4766], ["Ga", 0.5, 0.5, 0.4766], ["Ga", 0.6667, 0.8333, 0.4766], ["Ga", 0.5, 0.0, 0.4766], ["Ga", 0.6667, 0.3333, 0.4766], ["Ga", 0.8333, 0.6667, 0.4766], ["Ga", 0.8333, 0.1667, 0.4766], ["N", 0.1667, 0.6667, 0.4633], ["N", 0.3333, 1.0, 0.4633], ["N", 0.1667, 0.1667, 0.4633], ["N", 0.3333, 0.5, 0.4633], ["N", 0.5, 0.8333, 0.4633], ["N", 0.5, 0.3333, 0.4633], ["N", 0.6667, 0.6667, 0.4633], ["N", 0.8333, 1.0, 0.4633], ["N", 0.6667, 0.1667, 0.4633], ["N", 0.8333, 0.5, 0.4633], ["N", 0.0, 0.8333, 0.4633], ["N", 1.0, 0.3333, 0.4633], ["Ga", 0.1667, 0.6667, 0.4225], ["Ga", 0.3333, 1.0, 0.4225], ["Ga", 0.1667, 0.1667, 0.4225], ["Ga", 0.3333, 0.5, 0.4225], ["Ga", 0.5, 0.8333, 0.4225], ["Ga", 0.5, 0.3333, 0.4225], ["Ga", 0.6667, 0.6667, 0.4225], ["Ga", 0.8333, 1.0, 0.4225], ["Ga", 0.6667, 0.1667, 0.4225], ["Ga", 0.8333, 0.5, 0.4225], ["Ga", 0.0, 0.8333, 0.4225], ["Ga", 1.0, 0.3333, 0.4225], ["N", 0.0, 0.5, 0.4091], ["N", 0.1667, 0.8333, 0.4091], ["N", 0.0, 0.0, 0.4091], ["N", 0.1667, 0.3333, 0.4091], ["N", 0.3333, 0.6667, 0.4091], ["N", 0.3333, 0.1667, 0.4091], ["N", 0.5, 0.5, 0.4091], ["N", 0.6667, 0.8333, 0.4091], ["N", 0.5, 0.0, 0.4091], ["N", 0.6667, 0.3333, 0.4091], ["N", 0.8333, 0.6667, 0.4091], ["N", 0.8333, 0.1667, 0.4091], ["Ga", 0.0, 0.5, 0.3683], ["Ga", 0.1667, 0.8333, 0.3683], ["Ga", 0.0, 0.0, 0.3683], ["Ga", 0.1667, 0.3333, 0.3683], ["Ga", 0.3333, 0.6667, 0.3683], ["Ga", 0.3333, 0.1667, 0.3683], ["Ga", 0.5, 0.5, 0.3683], ["Ga", 0.6667, 0.8333, 0.3683], ["Ga", 0.5, 0.0, 0.3683], ["Ga", 0.6667, 0.3333, 0.3683], ["Ga", 0.8333, 0.6667, 0.3683], ["Ga", 0.8333, 0.1667, 0.3683], ["N", 0.1667, 0.6667, 0.355], ["N", 0.3333, 1.0, 0.355], ["N", 0.1667, 0.1667, 0.355], ["N", 0.3333, 0.5, 0.355], ["N", 0.5, 0.8333, 0.355], ["N", 0.5, 0.3333, 0.355], ["N", 0.6667, 0.6667, 0.355], ["N", 0.8333, 1.0, 0.355], ["N", 0.6667, 0.1667, 0.355], ["N", 0.8333, 0.5, 0.355], ["N", 0.0, 0.8333, 0.355], ["N", 1.0, 0.3333, 0.355], ["H", 0.3333, 1.0, 0.3337], ["H", 0.1667, 0.1667, 0.3337], ["H", 0.3333, 0.5, 0.3337], ["H", 0.5, 0.8333, 0.3337], ["H", 0.6667, 0.6667, 0.3337], ["H", 0.6667, 0.1667, 0.3337], ["H", 0.8333, 0.5, 0.3337], ["H", 0.0, 0.8333, 0.3337], ["H", 1.0, 0.3333, 0.3337], ["Ga", 0.0088, 0.507, 0.9969], ["Ga", 0.1717, 0.8362, 0.0009], ["Ga", 0.0075, 0.0049, 0.998], ["Ga", 0.1732, 0.3398, 0.0003], ["Ga", 0.3438, 0.6673, 0.0017], ["Ga", 0.3332, 0.166, 0.9992], ["Ga", 0.5012, 0.4962, 0.0007], ["Ga", 0.6741, 0.8383, 0.9984], ["Ga", 0.4948, 0.9932, 0.9999], ["Ga", 0.6619, 0.3345, 0.9973], ["Ga", 0.8405, 0.6706, 0.0048], ["Ga", 0.8348, 0.1674, 0.0035], ["N", 0.175, 0.6676, 0.0133], ["N", 0.3353, 0.0012, 0.0144], ["N", 0.1688, 0.1717, 0.0134], ["N", 0.3396, 0.5027, 0.0156], ["N", 0.5095, 0.8347, 0.0141], ["N", 0.4997, 0.3306, 0.014], ["N", 0.6709, 0.6688, 0.0123], ["N", 0.8403, 0.0041, 0.0131], ["N", 0.6655, 0.1666, 0.0111], ["N", 0.8359, 0.4992, 0.0117], ["N", 0.0029, 0.8384, 0.0144], ["N", 0.0004, 0.3369, 0.0121], ["Ga", 0.168, 0.6667, 0.0537], ["Ga", 0.3334, 0.0006, 0.0542], ["Ga", 0.1673, 0.1674, 0.0535], ["Ga", 0.334, 0.5004, 0.0549], ["Ga", 0.5012, 0.8334, 0.0542], ["Ga", 0.499, 0.3323, 0.0539], ["Ga", 0.6658, 0.6669, 0.0539], ["Ga", 0.8348, 0.9997, 0.0539], ["Ga", 0.6651, 0.1666, 0.0534], ["Ga", 0.8336, 0.4984, 0.0535], ["Ga", 0.0014, 0.8355, 0.0546], ["Ga", 0.0014, 0.3351, 0.0537], ["N", 0.0, 0.5, 0.0675], ["N", 0.1667, 0.8333, 0.0675], ["N", 0.0, 0.0, 0.0675], ["N", 0.1667, 0.3333, 0.0675], ["N", 0.3333, 0.6667, 0.0675], ["N", 0.3333, 0.1667, 0.0675], ["N", 0.5, 0.5, 0.0675], ["N", 0.6667, 0.8333, 0.0675], ["N", 0.5, 0.0, 0.0675], ["N", 0.6667, 0.3333, 0.0675], ["N", 0.8333, 0.6667, 0.0675], ["N", 0.8333, 0.1667, 0.0675], ["Ga", 0.0, 0.5, 0.1083], ["Ga", 0.1667, 0.8333, 0.1083], ["Ga", 0.0, 0.0, 0.1083], ["Ga", 0.1667, 0.3333, 0.1083], ["Ga", 0.3333, 0.6667, 0.1083], ["Ga", 0.3333, 0.1667, 0.1083], ["Ga", 0.5, 0.5, 0.1083], ["Ga", 0.6667, 0.8333, 0.1083], ["Ga", 0.5, 0.0, 0.1083], ["Ga", 0.6667, 0.3333, 0.1083], ["Ga", 0.8333, 0.6667, 0.1083], ["Ga", 0.8333, 0.1667, 0.1083], ["N", 0.1667, 0.6667, 0.1216], ["N", 0.3333, 1.0, 0.1216], ["N", 0.1667, 0.1667, 0.1216], ["N", 0.3333, 0.5, 0.1216], ["N", 0.5, 0.8333, 0.1216], ["N", 0.5, 0.3333, 0.1216], ["N", 0.6667, 0.6667, 0.1216], ["N", 0.8333, 1.0, 0.1216], ["N", 0.6667, 0.1667, 0.1216], ["N", 0.8333, 0.5, 0.1216], ["N", 0.0, 0.8333, 0.1216], ["N", 1.0, 0.3333, 0.1216], ["Ga", 0.1667, 0.6667, 0.1624], ["Ga", 0.3333, 1.0, 0.1624], ["Ga", 0.1667, 0.1667, 0.1624], ["Ga", 0.3333, 0.5, 0.1624], ["Ga", 0.5, 0.8333, 0.1624], ["Ga", 0.5, 0.3333, 0.1624], ["Ga", 0.6667, 0.6667, 0.1624], ["Ga", 0.8333, 1.0, 0.1624], ["Ga", 0.6667, 0.1667, 0.1624], ["Ga", 0.8333, 0.5, 0.1624], ["Ga", 0.0, 0.8333, 0.1624], ["Ga", 1.0, 0.3333, 0.1624], ["N", 0.0, 0.5, 0.1758], ["N", 0.1667, 0.8333, 0.1758], ["N", 0.0, 0.0, 0.1758], ["N", 0.1667, 0.3333, 0.1758], ["N", 0.3333, 0.6667, 0.1758], ["N", 0.3333, 0.1667, 0.1758], ["N", 0.5, 0.5, 0.1758], ["N", 0.6667, 0.8333, 0.1758], ["N", 0.5, 0.0, 0.1758], ["N", 0.6667, 0.3333, 0.1758], ["N", 0.8333, 0.6667, 0.1758], ["N", 0.8333, 0.1667, 0.1758], ["Ga", 0.0, 0.5, 0.2166], ["Ga", 0.1667, 0.8333, 0.2166], ["Ga", 0.0, 0.0, 0.2166], ["Ga", 0.1667, 0.3333, 0.2166], ["Ga", 0.3333, 0.6667, 0.2166], ["Ga", 0.3333, 0.1667, 0.2166], ["Ga", 0.5, 0.5, 0.2166], ["Ga", 0.6667, 0.8333, 0.2166], ["Ga", 0.5, 0.0, 0.2166], ["Ga", 0.6667, 0.3333, 0.2166], ["Ga", 0.8333, 0.6667, 0.2166], ["Ga", 0.8333, 0.1667, 0.2166], ["N", 0.1667, 0.6667, 0.2299], ["N", 0.3333, 1.0, 0.2299], ["N", 0.1667, 0.1667, 0.2299], ["N", 0.3333, 0.5, 0.2299], ["N", 0.5, 0.8333, 0.2299], ["N", 0.5, 0.3333, 0.2299], ["N", 0.6667, 0.6667, 0.2299], ["N", 0.8333, 1.0, 0.2299], ["N", 0.6667, 0.1667, 0.2299], ["N", 0.8333, 0.5, 0.2299], ["N", 0.0, 0.8333, 0.2299], ["N", 1.0, 0.3333, 0.2299], ["H", 0.3333, 1.0, 0.2512], ["H", 0.1667, 0.1667, 0.2512], ["H", 0.3333, 0.5, 0.2512], ["H", 0.5, 0.8333, 0.2512], ["H", 0.6667, 0.6667, 0.2512], ["H", 0.6667, 0.1667, 0.2512], ["H", 0.8333, 0.5, 0.2512], ["H", 0.0, 0.8333, 0.2512], ["H", 1.0, 0.3333, 0.2512], ["O", 0.0393, 0.4885, 0.7656], ["O", 0.2156, 0.5648, 0.7001], ["Sc", 0.4873, 0.0423, 0.8113], ["Si", 0.2494, 0.5056, 0.8343], ["Si", 0.2667, 0.2823, 0.6975], ["O", 0.5031, 0.1339, 0.6611], ["Si", 0.6299, 0.2799, 0.6504], ["O", 0.6057, 0.7251, 0.8207], ["O", 0.0603, 0.9165, 0.7918], ["O", 0.9037, 0.5831, 0.8698], ["O", 0.8778, 0.3742, 0.9065], ["O", 0.7617, 0.4893, 0.7067], ["Sc", 0.0502, 0.3443, 0.7383], ["Si", 0.3129, 0.3149, 0.9069], ["O", 0.81, 0.7268, 0.7736], ["O", 0.1147, 0.8005, 0.9657], ["O", 0.468, 0.7273, 0.718], ["O", 0.7786, 0.1319, 0.8845], ["Si", 0.0863, 0.5911, 0.6969], ["O", 0.1776, 0.1412, 0.8254], ["Si", 0.1016, 0.683, 0.9441], ["O", 0.1054, 0.8783, 0.6763], ["O", 0.5968, 0.769, 0.7641], ["O", 0.3876, 0.8797, 0.8357], ["Si", 0.4148, 0.8061, 0.9436], ["O", 0.3022, 0.1241, 0.963], ["Si", 0.4826, 0.9813, 0.6537], ["O", 0.4787, 0.9634, 0.6205], ["O", 0.7812, 0.6169, 0.6242], ["O", 0.7745, 0.1154, 0.9384], ["Si", 0.7394, 0.6232, 0.7061], ["O", 0.6769, 0.2921, 0.6189], ["Si", 0.3482, 0.4974, 0.9505], ["Si", 0.5955, 0.3317, 0.9283], ["O", 0.1816, 0.2039, 0.9252], ["O", 0.1183, 0.9653, 0.729], ["O", 0.6181, 0.4904, 0.8355], ["O", 0.0151, 0.0415, 0.6267], ["Si", 0.4899, 0.8033, 0.7483], ["O", 0.815, 0.1351, 0.6225], ["O", 0.581, 0.3942, 0.6553], ["Si", 0.8992, 0.8278, 0.7998], ["O", 0.0241, 0.8475, 0.8727], ["O", 0.4401, 0.9255, 0.9653], ["O", 0.0252, 0.0098, 0.9608], ["O", 0.453, 0.6714, 0.6674], ["Si", 0.1959, 0.1285, 0.7372], ["Si", 0.3777, 0.6045, 0.6967], ["O", 0.6239, 0.3396, 0.9614], ["O", 0.1755, 0.973, 0.9183], ["O", 0.6945, 0.3471, 0.8686], ["O", 0.3624, 0.4494, 0.6966], ["O", 0.2706, 0.2806, 0.8743], ["O", 0.6351, 0.8126, 0.6238], ["O", 0.6648, 0.211, 0.7749], ["O", 0.0896, 0.711, 0.7169], ["O", 0.5358, 0.2184, 0.8279], ["Si", 0.12, 0.8415, 0.8979], ["O", 0.7168, 0.8708, 0.9618], ["O", 0.2443, 0.8285, 0.8826], ["O", 0.4732, 0.4816, 0.9636], ["O", 0.9609, 0.4315, 0.7066], ["Si", 0.976, 0.7196, 0.8503], ["O", 0.2604, 0.6194, 0.8567], ["O", 0.2935, 0.1554, 0.6223], ["O", 0.1258, 0.2173, 0.7193], ["O", 0.9976, 0.1068, 0.8674], ["Si", 0.7155, 0.9448, 0.9331], ["Si", 0.7639, 0.2086, 0.9119], ["O", 0.2194, 0.5566, 0.8047], ["O", 0.5492, 0.5292, 0.7849], ["O", 0.8645, 0.1949, 0.7535], ["Si", 0.4823, 0.6793, 0.635], ["O", 0.7364, 0.9213, 0.8549], ["O", 0.7994, 0.4162, 0.8177], ["O", 0.3473, 0.6565, 0.6193], ["O", 0.125, 0.3451, 0.8402], ["O", 0.574, 0.9742, 0.7445], ["O", 0.0207, 0.533, 0.9596], ["O", 0.8856, 0.767, 0.7095], ["O", 0.7179, 0.4793, 0.9146], ["O", 0.1108, 0.7249, 0.836], ["O", 0.3279, 0.0478, 0.7927], ["O", 0.385, 0.4892, 0.8302], ["O", 0.1766, 0.3183, 0.6222], ["Si", 0.6951, 0.1385, 0.7489], ["O", 0.518, 0.5507, 0.6268], ["Si", 0.1426, 0.2138, 0.8517], ["O", 0.1397, 0.8124, 0.6239], ["O", 0.3971, 0.665, 0.9622], ["Si", 0.1984, 0.0681, 0.7972], ["Si", 0.0528, 0.8335, 0.7084], ["O", 0.4488, 0.3044, 0.9153], ["Si", 0.8078, 0.457, 0.8903], ["O", 0.8794, 0.7301, 0.8265], ["Sc", 0.856, 0.3431, 0.7895], ["Si", 0.5422, 0.5588, 0.8186], ["Si", 0.648, 0.655, 0.7641], ["Si", 0.1672, 0.8023, 0.656], ["O", 0.3328, 0.7302, 0.7623], ["O", 0.0259, 0.7003, 0.9168], ["O", 0.6131, 0.9713, 0.6666], ["O", 0.3291, 0.8623, 0.6652], ["Si", 0.6982, 0.8959, 0.8221], ["O", 0.6372, 0.6036, 0.7315], ["O", 0.239, 0.4603, 0.7531], ["O", 0.768, 0.3217, 0.6691], ["O", 0.5484, 0.8618, 0.9232], ["O", 0.686, 0.6399, 0.6747], ["O", 0.2579, 0.7274, 0.9319], ["Si", 0.7885, 0.3612, 0.7016], ["Sc", 0.7737, 0.9926, 0.6467], ["Si", 0.6525, 0.5536, 0.6455], ["O", 0.1983, 0.4016, 0.9648], ["O", 0.3416, 0.4708, 0.9171], ["Si", 0.2139, 0.5681, 0.7718], ["O", 0.198, 0.2084, 0.6683], ["O", 0.6163, 0.2023, 0.9173], ["Si", 0.2577, 0.7672, 0.8525], ["O", 0.641, 0.9883, 0.8083], ["O", 0.8442, 0.9351, 0.8059], ["O", 0.1947, 0.1604, 0.7692], ["O", 0.0776, 0.6347, 0.6652], ["O", 0.3351, 0.21, 0.7168], ["Si", 0.6576, 0.3662, 0.837], ["Si", 0.1715, 0.1797, 0.635], ["Si", 0.1683, 0.0715, 0.9426], ["O", 0.7013, 0.2245, 0.72], ["O", 0.8108, 0.9396, 0.9078], ["Si", 0.8366, 0.0253, 0.8783]]}, "definitions": "The barrier for holes is the channel's valence edge less the insulator's, and that for electrons is the insulator's conduction edge less the channel's. By our own rule, the glass's valence edge passes over one filled level for every 20 anions, which in oxides usually puts it 0.2 to 0.7 eV under the highest, and with nitrogen can put it further. Its conduction edge passes over up to as many empty levels that are spread over fewer than ten atoms.", "run_times": ["r²SCAN and HSE06 on the channel's crystal (4 atoms): 11 s on 16 vCPUs (Intel Xeon).", "melt, quench and vibrations of the glass with PET-MAD, 6 runs (115 atoms): 929 to 3,135 s each on 4 vCPUs (AMD EPYC, Intel Xeon).", "r²SCAN relaxation of the glass in the DFT code, 6 runs (115 atoms): 183 to 496 s each on 16 vCPUs (AMD EPYC, Intel Xeon).", "levels of the glass in the DFT code, once with HSE06 and twice with dielectric-dependent PBE0, 6 runs (115 atoms): 244 to 432 s each on 16 vCPUs (AMD EPYC, Intel Xeon).", "melt and quench of the insulator on the channel with PET-MAD, 10 runs (298 atoms): 1,289 to 6,623 s each on 16 vCPUs (AMD EPYC).", "r²SCAN relaxation of the stack in the DFT code, 10 runs (388 atoms): 256 to 1,274 s each on 16 vCPUs (AMD EPYC, Intel Xeon)."]}